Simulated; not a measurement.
{"formula": "DyCuAs2", "space_group": "P4/nmm", "property": "relaxed structure and formation energy", "method": {"name": "r²SCAN", "program": "our DFT code", "known_error": "On compounds of trivalent lanthanides with 4f in the core in our tests, it missed measured volumes by 1.5% and five formation enthalpies by 0.1 eV per atom on average. Its competing phases and elements may have used any of our builds. Put on one zero, their energies agreed within 0.13 meV per atom in nine of ten, but about one magnetic run in fifty ended in another state."}, "notes": ["A learned potential took the relaxation's first steps, and DFT finished it. No distortion of lower symmetry was looked for, except any that an order of spins or orbitals brings, so the crystal may be unstable against one.", "The hull is built from a list of measured and predicted phases of these elements, in the same method. Most of those were relaxed by a learned potential and then loosely by DFT, which in a few left the potential's cell as it was.", "The states at the Fermi level are averaged over about 0.1 eV.", "A label such as As1 counts that element's sites, in the structure's order.", "Our list of phases has no other structure of this formula, so none was compared.", "Dy is calculated as trivalent, with its 4f electrons held in the core, so their moment and levels are left out. Its PAW file is pslibrary's, regenerated with an added f projector that was set by agreement with VASP.", "Holding 4f in the core leaves false steps in formation energy from one lanthanide to the next. The energy above the hull mostly cancels these steps. A frozen 4f shell overstates the lanthanides' contraction."], "structure": {"origin_choice": 2, "cell": {"a": 3.878, "c": 9.87}, "sites": [["Dy", "2c", 0.25, 0.25, 0.2641], ["Cu", "2a", 0.75, 0.25, 0], ["As", "2b", 0.75, 0.25, 0.5], ["As", "2c", 0.25, 0.25, 0.8418]], "relaxed_in": "r²SCAN", "before_relaxation": {"source": "a measured one from the Crystallography Open Database", "space_group": "P4/nmm", "origin_choice": 2, "cell": {"a": 3.884, "c": 9.847}, "sites": [["Dy", "2c", 0.25, 0.25, 0.2625], ["Cu", "2a", 0.75, 0.25, 0], ["As", "2b", 0.75, 0.25, 0.5], ["As", "2c", 0.25, 0.25, 0.839]]}}, "values": {"formation_energy_eV_per_atom": -0.946, "energy_above_hull_meV_per_atom": 0, "band_gap_eV": 0.0, "states_at_fermi_level_per_eV_per_atom": 0.21, "unenhanced_sommerfeld_coefficient_mJ_per_K2_per_mol_of_atoms": 0.48, "density_g_per_cm3": 8.41, "volume_Å3_per_atom": 18.55, "magnetic_order_without_4f_moments": "none", "dimensions_of_bonding": 3, "is_polar": false, "nearest_neighbours_Å": {"Cu–As": 2.49, "As–As": 2.74, "Dy–As": 2.93}, "neighbours": {"Dy": "8 As (4 at 2.93 and 4 at 3.03 Å) and 4 Cu at 3.25 Å", "Cu": "4 As at 2.49 Å, 4 Cu at 2.74 Å and 4 Dy at 3.25 Å [CuAs₄ tetrahedron, angles 102 to 113°]", "As1": "4 As at 2.74 Å and 4 Dy at 3.03 Å", "As2": "4 Cu at 2.49 Å and 4 Dy at 2.93 Å"}, "shortest_distances_of_other_pairs_Å": {"Dy–Dy": 3.88}, "lowest_mixture_of_other_formulas": [{"formula": "DyAs", "space_group": "Fm-3m", "share_of_atoms": 0.5, "formation_energy_eV_per_atom": -1.82, "structure_is_from": "the Materials Project"}, {"formula": "CuAs10", "space_group": "P-1", "share_of_atoms": 0.275, "formation_energy_eV_per_atom": -0.011, "structure_is_by_analogy": true}, {"formula": "Cu", "share_of_atoms": 0.225}], "energy_above_that_mixture_meV_per_atom": -33}, "measured": ["Measured at 295 K: a = 3.884 Å and c = 9.847 Å (Zeitschrift für Kristallographie - New Crystal Structures 217, 455, 2002; COD 8100826). The relaxed volume is 0.1% smaller. In the measured cell, the relaxed fractional coordinates put every atom within 0.03 Å of its measured place.", "The measured magnetic order is antiferromagnetic, k = (0, 0, 1/2), at 4.2 K, by resonant x-ray scattering, on a single crystal (Kim et al., arXiv:2608.19465, 2026). The calculation holds the 4f electrons of Dy in the core, and so leaves out their moments.", "The measured ordered moment of its Dy atoms is 10 ± 1 μB, at 2.5 K, by neutron diffraction, on a polycrystal (Zhao et al., arXiv:1603.03704, 2016). The calculation holds the 4f electrons of Dy in the core, and so leaves out their moments.", "The measured Néel temperature is about 7 K, by resonant x-ray scattering, on a single crystal (Kim et al., arXiv:2608.19465, 2026). The calculation holds the 4f electrons of Dy in the core, and so leaves out their moments.", "The measured direction of the moments is in the basal plane, at 4.2 K, by resonant x-ray scattering, on a single crystal (Kim et al., arXiv:2608.19465, 2026). The calculation holds the 4f electrons of Dy in the core, and so leaves out their moments.", "A real order can be non-collinear, or repeat over a longer distance than any of the few arrangements that are calculated.", "Measured: volume 18.57 Å³/atom (295 K, diffraction)."], "notes_on_the_results": {"notes": ["Through its 8 As, Dy shares faces with 4 Dy, edges with 4 Dy and 4 Cu, and corners with 4 Dy and 8 Cu. Through its 4 As, Cu shares edges with 4 Dy and 4 Cu, and corners with 8 Dy and 4 Cu (Cu–As–Cu 102°).", "The formation energy is relative to hcp Dy (taken without spin, though weak 5d moments would lower that metal by about 20 meV per atom in r²SCAN with 4f frozen), fcc Cu and black As (not its usual form).", "The relaxed crystal is itself among the listed phases, one from the Materials Project, and the Materials Project or the COD lists a sample in its space group.", "No lower state came from starting with parallel spins.", "Its electrons could fill whole bands, but these overlap the next by at least 1.05 eV."]}, "run_times": {"relaxation_and_ground_state": ["Our DFT code, r²SCAN single point, 5 runs (8 atoms): from 10 s (72 k-points, spin-polarised) to 17 s (588 k-points) on 4 vCPUs (AMD EPYC), summing to 64 s.", "Our DFT code, r²SCAN relaxation (8 atoms, 256 k-points, 5 steps): 19 s on 4 vCPUs (AMD EPYC).", "Our DFT code, r²SCAN single point with band energies (8 atoms, 294 k-points, bands at 156 k-points): 16 s on 4 vCPUs (AMD EPYC).", "Together these used 6.6 vCPU-minutes."]}}